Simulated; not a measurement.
{"formula": "PtV2Te6", "space_group": "C2/m", "property": "relaxed structure and formation energy", "method": {"name": "r²SCAN+rVV10", "program": "dft", "known_error": "On layered crystals in our tests, it missed measured formation enthalpies by 0.08 eV per atom and volumes by 1.9% on average. Its competing phases and elements may have used any of our builds. Put on one zero, their energies agreed within 0.13 meV per atom in nine of ten, but about one magnetic run in fifty ended in another state."}, "notes": ["A learned potential took the relaxation's first steps, and DFT finished it. No distortion of lower symmetry was looked for, except any that an order of spins or orbitals brings, so the crystal may be unstable against one.", "The values with spin–orbit coupling rest on a further run, with no atom moved and the spins started along c. All the others leave it out.", "The hull is built from a list of measured and predicted phases of these elements, in the same method. Most of those were relaxed by a learned potential and then loosely by DFT, which in a few left the potential's cell as it was.", "In our tests the cohesive energies of 22 transition metals missed by 0.4 eV per atom on average, and a compound carries its elements' errors in proportion.", "The states at the Fermi level are averaged over about 0.1 eV.", "A label such as Te1 counts that element's sites, in the structure's order.", "The formation energy is relative to fcc Pt, bcc V and trigonal Te.", "Our list of phases has no other structure of this formula, so none was compared.", "r²SCAN+rVV10 can give a metal moments that are too large, or that the real one lacks, and can choose the wrong order."], "values": {"formation_energy_eV_per_atom": -0.44, "energy_above_hull_meV_per_atom": 67, "cohesive_energy_eV_per_atom": 3.89, "band_gap_eV": 0.0, "states_at_fermi_level_per_eV_per_atom": 0.61, "unenhanced_sommerfeld_coefficient_mJ_per_K2_per_mol_of_atoms": 1.45, "density_g_per_cm3": 7.52, "volume_Å3_per_atom": 26.07, "magnetic_order": "antiferromagnetic", "kind_of_order_is_decided_in_this_method": true, "net_moment_μB_per_formula_unit": 0.0, "formation_energy_with_spin_orbit_eV_per_atom": -0.436, "band_gap_with_spin_orbit_eV": 0.0, "states_at_fermi_level_with_spin_orbit_per_eV_per_atom": 0.59, "dimensions_of_bonding": 2, "is_polar": false, "nearest_neighbours_Å": {"V–Te": 2.65, "Pt–Te": 2.68}, "neighbours": {"Pt": "6 Te (4 at 2.68 and 2 at 2.70 Å) [PtTe₆ octahedron, angles 83 to 97°]", "V": "6 Te at 2.65 to 2.76 Å and 2 V at 3.32 Å [VTe₆ octahedron, angles 81 to 103°]", "Te1": "1 Pt at 2.70 Å and 2 V at 2.75 Å", "Te2": "3 V (1 at 2.65 and 2 at 2.71 Å)", "Te3": "2 Pt at 2.68 Å and 1 V at 2.76 Å"}, "shortest_distances_of_other_pairs_Å": {"Pt–Pt": 3.87}, "lowest_mixture_of_other_formulas": [{"formula": "VTe2", "space_group": "Pa-3", "share_of_atoms": 0.667, "formation_energy_eV_per_atom": -0.547, "structure_is_by_analogy": true}, {"formula": "PtTe2", "space_group": "P-3m1", "share_of_atoms": 0.333, "formation_energy_eV_per_atom": -0.427, "structure_is_from": "the Materials Project"}], "energy_above_that_mixture_meV_per_atom": 67}, "structure": {"cell": {"a": 13.852, "b": 3.867, "c": 9.032, "beta": 104.07}, "sites": [["Pt", "2a", 0, 0, 0], ["V", "4i", 0.3151, 0, 0.6381], ["Te", "4i", 0.0398, 0, 0.3079], ["Te", "4i", 0.3196, 0, 0.3468], ["Te", "4i", 0.3617, 0, 0.9526]], "relaxed_in": "r²SCAN+rVV10", "before_relaxation": {"source": "a calculated one from the Alexandria database", "space_group": "C2/m", "cell": {"a": 14.223, "b": 3.727, "c": 9.098, "beta": 104.9}, "sites": [["Pt", "2a", 0, 0, 0], ["V", "4i", 0.307, 0, 0.6279], ["Te", "4i", 0.0455, 0, 0.309], ["Te", "4i", 0.324, 0, 0.3449], ["Te", "4i", 0.3577, 0, 0.9405]]}}, "notes_on_the_results": {"notes": ["Through its 6 Te, Pt shares edges with 2 Pt and 4 V. Through its 6 Te, V shares edges with 2 Pt and 4 V.", "The strongest bonds, judged by their lengths, form layers, and the shortest contact between those is Te–Te at 3.70 Å."]}, "run_times": {"relaxation_and_ground_state": ["The learned potential PET-OMat, first guess at the structure, which DFT may not use (9 atoms): 7 s on 4 vCPUs (Intel Xeon).", "r²SCAN+rVV10 single point (9 atoms, 48 k-points, spin-polarised): 18 s on 4 vCPUs (AMD EPYC).", "r²SCAN+rVV10 single point, 17 runs (light settings): from 7 s (9 atoms, 200 k-points) to 41 s (18 atoms, 120 k-points, spin-polarised) on 16 vCPUs, summing to 6.2 min.", "r²SCAN+rVV10 relaxation, 5 runs (spin-polarised): from 26 s (9 atoms, 200 k-points, 8 steps) to 96 s (18 atoms, 90 k-points, 8 steps) on 16 vCPUs (AMD EPYC), summing to 5.1 min.", "r²SCAN+rVV10 single point with band energies (18 atoms, 216 k-points, bands at 144 k-points, spin-polarised): 2.0 min on 16 vCPUs (AMD EPYC).", "r²SCAN+rVV10 single point with density of states (18 atoms, 48 k-points, 384-point k-mesh for the density of states, spin-polarised): 47 s on 16 vCPUs (AMD EPYC).", "r²SCAN+rVV10+SOC single point with density of states (18 atoms, 48 k-points, 384-point k-mesh for the density of states): 2.1 min on 16 vCPUs (AMD EPYC).", "Together these used 4.3 vCPU-hours."]}}